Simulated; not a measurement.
{"property": "core-level binding energies and their shifts (XPS)", "surface": "fluorinated monoclinic HfO₂(-111), with 18.3 F per nm²", "species": "CoCp(CO)2 (dicarbonyl(cyclopentadienyl)cobalt), adsorbed whole. 1 of its O is bonded to 1 Hf of the surface. Within the slab 2 Hf–F bonds opened.", "structure_from": "r²SCAN+rVV10 in our DFT code relaxed it, after a search with a learned potential. It's the lowest structure found in which the adsorbate stays whole, and its reactions, which may lead lower, weren't searched for. In that functional it lies at -0.95 eV from the clean slab and the free adsorbate.", "series": ["Core levels after adsorption of compounds of Co on fluorinated monoclinic HfO₂(-111), with 18.3 F per nm², changing the ligands", "Core levels after adsorption of CoCp(CO)2 on fluorinated crystalline oxides, changing the oxide", "Core levels after adsorption of CoCp(CO)2 on monoclinic HfO₂(-111), changing how the surface is ended"], "slab": "The slab was cut from the bulk crystal, with 3 trilayers, of which the lowest is held. Some of the top layer's O were each exchanged for two F, at places that were sought with the learned potential PET-MAD and ranked in r²SCAN+rVV10. That layer is an oxyfluoride, with about a quarter of the F below the surface. Its back has the same ending, which is held too. Here its cell has 48 F, 36 Hf, 50 O, Co, 7 C and 5 H in all, on 1.31 nm², which makes 0.76 of the added species per nm². The clean face is metastable, as a rearranged form of a slab of 132 atoms lies about 2.0 eV lower in r²SCAN+rVV10.", "definition": "A binding energy is the energy that takes one electron out of that atom's core shell, with the other electrons relaxed and the nuclei held, as in the main line of an X-ray photoelectron spectrum (XPS). It counts from the clean face's vacuum level, with the substrate's own lines held where they are on the clean face, as spectra are aligned in practice. A measured spectrum counts from the sample's Fermi level, and so lies several eV lower, so it's the distances between the lines here, the substrate's included, that compare with one. A shift is this line less the other, so that a positive one is a higher binding energy. Its initial-state part is the change in the depth of the shell's Kohn–Sham level without a hole, and its final-state part is the rest, which is negative where the hole is better screened. Satellites, multiplets and vibrations are left out.", "method": "Plane-wave PAW DFT in VASP 6.6.1, in r²SCAN, HSE06 and PBEsol, all on that one structure, with a cutoff of 450 eV, real-space projectors, Gaussian smearing of 0.05 eV, the Γ point, and the Coulomb kernel cut off across the vacuum. The PAW files are F, Hf_sv_GW, O, Co, C and H. Each energy is the difference of two self-consistent total energies, with and without the hole (ΔSCF). The hole is spherical and has no spin, and the rest of the core is frozen. The runs have no spin. The electron leaves the slab. Our own classical correction turns the thin slab, with a hole in every cell, into a thick solid with one hole. It treats the hole as a charge in a layered dielectric (after Komsa and Pasquarello, Phys. Rev. Lett. 110, 095505, 2013), whose permittivity is the slab's own answer to a field in r²SCAN. With a hole the bands' fillings are held, with few or no empty bands, so VASP's warnings of too few bands and of their order are expected. The energy is minimised until a step gains under 3 meV, or for at most 16 steps (twice, if those still gain over 30), in PBEsol from the ground state's orbitals, and then in each other functional from the last one's. That aims at the state which grows out of the ground state, though where the hole pulls an empty level down, electrons can drift into it. Charges are Bader's, from critic2, and count the hole's own. They're only a rough guide to a shift, since a hole makes its atom's basin swell, and the border between two atoms of one element moves easily. So a species' gain of Bader electrons overstates what the hole draws from the slab, most of all where its atom is bonded to the surface. A bond here is a distance within about 0.4 Å of the sum of two covalent radii.", "scale": "The calculation gives only differences, so each functional is made to match one measured line of each element, which no shift depends on: Co 2p3/2 at 778.06 eV from the Fermi level in CoTe₂ (as given by Shelke et al., 2025), with HSE06 made to match r²SCAN on CoCp(CO)2 gas instead; O 1s at 539.9 eV in H2O gas (as given by Ozaki et al., 2016); C 1s at 290.84 eV in CH4 gas (as given by Wang and Chong, 2025); Hf 4f7/2 at 14.2 eV from the Fermi level in hafnium (as given by the X-Ray Data Booklet), with HSE06 made to match r²SCAN on HfCl4 gas instead; F 1s at 694.31 eV in HF gas (as given by Beach, 1985). ", "known_errors": "Our lab check was on OH, water and small molecules on oxides, half of them on TiO₂. r²SCAN missed 14 measured shifts between two lines of one element in one sample by 0.30 eV on average, or 11% of their mean size (HSE06 by 0.31 eV and PBEsol by 0.29 eV), and by 1.1 at most, and had the right sign in 14 of the 14 of 0.2 eV or more. It missed 4 distances between lines of unlike elements by 0.34 eV on average, or 0.16% (HSE06 by 0.26 eV and PBEsol by 0.53 eV), and by 0.5 at most. That met our own marks. It had no case like this one, with such a species on this sort of substrate, so these values' errors may be larger. A transition metal's own line in a compound is less sure: r²SCAN missed 6 measured shifts of Ti, Cr, Fe and Co between gases by 0.45 eV on average, or 18% (HSE06 by 0.30 eV). The scale of Co and Hf is set in a metallic crystal, and carries over to other materials less well. On such scales r²SCAN's binding energies of gases were off from measurements by -0.1 to +0.1 eV for Sn, -1.2 to -0.3 eV for Ti, -1.1 to -0.3 eV for Cr, +0.3 to +0.4 eV for Fe and +0.2 to +0.9 eV for Co (at most 0.3%), and no other element was tested. A distance between such a line and another element's has that error too, and shifts between like compounds should be surer. On the molecules by which we chose the PAW files, r²SCAN's shifts differed on average from those of all-electron PySCF, whose whole core relaxes, by 0.04 eV for Co (5%; 2 molecules; 0.17 eV in the final-state part alone), 0.03 eV for O (2%; 8 molecules; 0.05 eV in the final-state part alone), 0.05 eV for C (1%; 10 molecules; 0.03 eV in the final-state part alone), 0.04 eV for Hf (2%; 3 molecules; 0.25 eV in the final-state part alone) and 0.03 eV for F (3%; 8 molecules; 0.01 eV in the final-state part alone). In tests on a few insulators and semiconductors, a line moved by 0.03 eV on average and 0.16 at most with the holes twice as far apart, at the same coverage (21 holes, in PBEsol); by 0.03 eV on average and 0.10 at most with a thicker slab (9 holes, in PBEsol); by 0.01 eV on average and 0.08 at most with a finer k-mesh (15 holes, in PBEsol); by 0.03 eV on average and 0.13 at most with a cutoff of 600 eV and exact projectors (9 holes, in r²SCAN). Between our thin slabs of one compound, the distance of the substrate's own lines from each other varies by up to about 0.4 eV (0.7 in SrTiO₃). No shift of a surface species from a free molecule was checked against measurements, and such a one also has the error of the face's vacuum level. The lines are for this coverage, and include the field of the species in the other cells. In three PBEsol tests outside metals, a quarter of the coverage moved a line by 0.14 to 0.37 eV, or 14 to 27% of the species' change to the vacuum level. A line also depends on its structure: bonds 0.02 Å shorter moved one molecule's Hf 4f by 0.22 eV.", "substrate": {"about": "Its own lines are of a hole on one atom near the clean slab's middle, which is only 5 Å under its outermost atoms, moved by their initial-state shifts to the mean of that element's atoms there.", "binding_energy_eV": {"Hf 4f7/2": {"r²SCAN": 23.8, "HSE06": 23.9}, "O 1s": {"r²SCAN": 537.84, "HSE06": 537.95}}, "standard_deviation_of_those_atoms'_levels_in_r²SCAN_eV": {"Hf": 0.08, "O": 0.21}, "electronic_permittivity_in_the_slab's_middle_in_r²SCAN": 4.4, "change_of_the_vacuum_level_from_the_clean_face's_in_r²SCAN_eV": -0.88}, "lines": [{"line": "Co 2p3/2", "atom": "Co1", "which_is": "Co in CoCp(CO)2, bonded to 7 C", "atoms_like_it_with_itself": 1, "bond_lengths_ang": {"C": "1.67 to 2.09"}, "height_over_the_clean_face's_outermost_heavy_atom_ang": 2.3, "binding_energy_eV": {"r²SCAN": 786.9, "HSE06": 786.9}, "shifts": [{"from": "free CoCp(CO)2's Co bonded to 7 C", "eV": {"r²SCAN": 0.43, "HSE06": 0.43, "PBEsol": 0.36}, "initial-state_part_in_r²SCAN_eV": 1.42, "final-state_part_in_r²SCAN_eV": -0.99}], "in_r²SCAN": {"bader_charge_without_and_with_the_hole_e": [0.61, 0.48], "species'_gain_of_bader_electrons_with_the_hole": 0.08, "correction_for_the_hole's_images_already_included_eV": 2.98}}, {"line": "O 1s", "atom": "O2", "which_is": "O in CoCp(CO)2, bonded to C, and to Hf of the surface", "atoms_like_it_with_itself": 1, "bond_lengths_ang": {"C": [1.18], "surface Hf": [2.32]}, "height_over_the_clean_face's_outermost_heavy_atom_ang": 0.1, "binding_energy_eV": {"r²SCAN": 539.61, "HSE06": 539.62}, "shifts": [{"from": "the substrate's own line", "eV": {"r²SCAN": 1.78, "HSE06": 1.67, "PBEsol": 1.78}, "initial-state_part_in_r²SCAN_eV": 1.2, "final-state_part_in_r²SCAN_eV": 0.58}, {"from": "free CoCp(CO)2's O bonded to C", "eV": {"r²SCAN": 0.58, "HSE06": 0.51, "PBEsol": 0.52}, "initial-state_part_in_r²SCAN_eV": 1.74, "final-state_part_in_r²SCAN_eV": -1.16}], "in_r²SCAN": {"bader_charge_without_and_with_the_hole_e": [-1.25, -0.76], "species'_gain_of_bader_electrons_with_the_hole": 0.1, "correction_for_the_hole's_images_already_included_eV": 2.89}}, {"line": "C 1s", "atom": "C3", "which_is": "C in CoCp(CO)2, bonded to O and Co", "atoms_like_it_with_itself": 1, "bond_lengths_ang": {"O": [1.14], "Co": [1.73]}, "height_over_the_clean_face's_outermost_heavy_atom_ang": 2.6, "binding_energy_eV": {"r²SCAN": 293.22, "HSE06": 293.62}, "shifts": [{"from": "free CoCp(CO)2's C bonded to O and Co", "eV": {"r²SCAN": 0.39, "HSE06": 0.4, "PBEsol": 0.33}, "initial-state_part_in_r²SCAN_eV": 1.19, "final-state_part_in_r²SCAN_eV": -0.8}], "in_r²SCAN": {"bader_charge_without_and_with_the_hole_e": [1.01, 0.45], "species'_gain_of_bader_electrons_with_the_hole": 0.07, "correction_for_the_hole's_images_already_included_eV": 3.02}}, {"line": "C 1s", "atom": "C4", "which_is": "C in CoCp(CO)2, bonded to O and Co", "atoms_like_it_with_itself": 1, "bond_lengths_ang": {"O": [1.18], "Co": [1.67]}, "height_over_the_clean_face's_outermost_heavy_atom_ang": 1.0, "binding_energy_eV": {"r²SCAN": 293.12, "HSE06": 293.46}, "shifts": [{"from": "free CoCp(CO)2's C bonded to O and Co", "eV": {"r²SCAN": 0.3, "HSE06": 0.23, "PBEsol": 0.25}, "initial-state_part_in_r²SCAN_eV": 1.65, "final-state_part_in_r²SCAN_eV": -1.35}], "in_r²SCAN": {"bader_charge_without_and_with_the_hole_e": [0.88, 0.31], "species'_gain_of_bader_electrons_with_the_hole": 0.09, "correction_for_the_hole's_images_already_included_eV": 2.98}}, {"line": "O 1s", "atom": "O5", "which_is": "O in CoCp(CO)2, bonded to C", "atoms_like_it_with_itself": 1, "bond_lengths_ang": {"C": [1.14]}, "height_over_the_clean_face's_outermost_heavy_atom_ang": 2.9, "binding_energy_eV": {"r²SCAN": 539.4, "HSE06": 539.49}, "shifts": [{"from": "the substrate's own line", "eV": {"r²SCAN": 1.56, "HSE06": 1.54, "PBEsol": 1.57}, "initial-state_part_in_r²SCAN_eV": 0.61, "final-state_part_in_r²SCAN_eV": 0.95}, {"from": "free CoCp(CO)2's O bonded to C", "eV": {"r²SCAN": 0.38, "HSE06": 0.39, "PBEsol": 0.32}, "initial-state_part_in_r²SCAN_eV": 1.16, "final-state_part_in_r²SCAN_eV": -0.78}], "in_r²SCAN": {"bader_charge_without_and_with_the_hole_e": [-1.13, -0.66], "species'_gain_of_bader_electrons_with_the_hole": 0.07, "correction_for_the_hole's_images_already_included_eV": 3.04}}, {"line": "C 1s", "atom": "C6", "which_is": "C in CoCp(CO)2, bonded to H, 2 C and Co", "atoms_like_it_with_itself": 5, "bond_lengths_ang": {"H": [1.08], "C": [1.43, 1.44], "Co": [2.04]}, "height_over_the_clean_face's_outermost_heavy_atom_ang": 2.3, "binding_energy_eV": {"r²SCAN": 290.93, "HSE06": 290.86}, "shifts": [{"from": "free CoCp(CO)2's C bonded to H, 2 C and Co", "eV": {"r²SCAN": 0.02, "HSE06": -0.01, "PBEsol": 0.0}, "initial-state_part_in_r²SCAN_eV": 0.92, "final-state_part_in_r²SCAN_eV": -0.9}], "in_r²SCAN": {"bader_charge_without_and_with_the_hole_e": [-0.08, -1.19], "species'_gain_of_bader_electrons_with_the_hole": 0.07, "range_of_the_like_atoms'_initial-state_shifts_from_this_one_eV": [-0.17, 0.15], "correction_for_the_hole's_images_already_included_eV": 3.0}}, {"line": "Hf 4f7/2", "atom": "Hf7", "which_is": "surface Hf bonded to 3 O and 4 F, and to O of the species", "atoms_like_it_with_itself": 1, "bond_lengths_ang": {"O": [1.95, 2.03, 2.24], "F": [2.04, 2.07, 2.13, 2.43], "species O": [2.32]}, "height_over_the_clean_face's_outermost_heavy_atom_ang": -2.1, "doubt": "Its energy was slow to settle, probably as electrons drifted into a level that the hole pulls down. So every functional's value may include some or all of that transfer, and a measured line may be split, or lie higher. ", "binding_energy_eV": {"r²SCAN": 24.44, "HSE06": 24.65}, "shifts": [{"from": "the substrate's own line", "eV": {"r²SCAN": 0.64}, "initial-state_part_in_r²SCAN_eV": 0.74, "final-state_part_in_r²SCAN_eV": -0.1}], "in_r²SCAN": {"bader_charge_without_and_with_the_hole_e": [2.72, 2.78], "correction_for_the_hole's_images_already_included_eV": 2.68}}, {"line": "F 1s", "atom": "F8", "which_is": "surface F bonded to Hf", "atoms_like_it_with_itself": 2, "bond_lengths_ang": {"Hf": [1.91]}, "height_over_the_clean_face's_outermost_heavy_atom_ang": -0.5, "binding_energy_eV": {"r²SCAN": 691.15, "HSE06": 691.14}, "in_r²SCAN": {"bader_charge_without_and_with_the_hole_e": [-0.68, 0.04], "range_of_the_like_atoms'_initial-state_shifts_from_this_one_eV": [0.0, 0.18], "correction_for_the_hole's_images_already_included_eV": 2.53}}, {"line": "Hf 4f7/2", "atom": "Hf9", "which_is": "surface Hf bonded to 4 F and 4 O", "atoms_like_it_with_itself": 2, "bond_lengths_ang": {"F": [1.89, 2.06, 2.2, 2.25], "O": [2.09, 2.14, 2.26, 2.42]}, "height_over_the_clean_face's_outermost_heavy_atom_ang": -2.2, "doubt": "Its energy was slow to settle, probably as electrons drifted into a level that the hole pulls down. So every functional's value may include some or all of that transfer, and a measured line may be split, or lie higher. ", "binding_energy_eV": {"r²SCAN": 24.76, "HSE06": 24.8}, "shifts": [{"from": "the substrate's own line", "eV": {"r²SCAN": 0.95, "HSE06": 0.9, "PBEsol": 0.98}, "initial-state_part_in_r²SCAN_eV": 0.6, "final-state_part_in_r²SCAN_eV": 0.35}], "in_r²SCAN": {"bader_charge_without_and_with_the_hole_e": [2.73, 2.85], "correction_for_the_hole's_images_already_included_eV": 2.57}}], "agreement_of_the_functionals": {"shifts_whose_sign_they_agree_on": 9, "shifts_whose_sign_they_disagree_on": 0, "other_shifts_within_0.1_eV_of_zero_in_one_or_more": 1, "their_mean_span": "0.07 eV, or 10% of the shifts' mean size"}, "clean_face's_top_atoms'_binding_energies_in_r²SCAN_eV": ["F bonded to Hf, 0.0 Å deep: 690.96", "Hf bonded to 5 F and 3 O, 1.8 Å deep: 24.59", "O bonded to 3 Hf, 1.9 Å deep: 538.40", "F bonded to 2 Hf, 0.9 Å deep: 692.22", "F bonded to 3 Hf, 1.4 Å deep: 693.89", "Hf bonded to 5 F and 4 O, 2.1 Å deep: 25.17", "Hf bonded to 3 O and 4 F, 2.2 Å deep: 24.73", "Hf bonded to 3 F and 4 O, 2.7 Å deep: 24.60"], "structure": {"about": "In Å, with z along the outward normal. The atoms with lines are numbered, and the rest of the species and the slab's nearest atoms follow.", "cell_ang": [[11.87, 0.0, 0.0], [-4.945, 11.033, 0.0], [0.0, 0.0, 26.0]], "atoms": ["Co1 0.00 0.00 0.00", "O2 1.14 1.42 -2.20", "C3 1.49 -0.81 0.35", "C4 0.65 0.84 -1.29", "O5 2.48 -1.33 0.60", "C6 -1.90 0.75 0.01", "Hf7 1.80 1.13 -4.40", "F8 -3.04 4.66 -2.72", "Hf9 -0.66 3.41 -4.47", "C -1.97 -0.66 -0.26", "C -1.38 -1.33 0.83", "C -0.97 -0.33 1.80", "C -1.33 0.94 1.30", "H -2.25 1.52 -0.66", "H -2.35 -1.13 -1.15", "H -1.23 -2.39 0.92", "H -0.48 -0.54 2.73", "H -1.15 1.89 1.78", "F -1.14 2.57 -2.85", "Hf -3.91 4.85 -4.41", "O 1.39 3.03 -4.29", "O 1.74 0.68 -6.39", "F 3.29 0.57 -3.13", "F 0.10 4.82 -3.17", "F 0.66 -0.50 -3.84", "F 3.72 1.64 -5.15", "O -0.30 1.41 -5.13", "F -1.86 5.20 -4.88", "F -3.86 1.67 -2.22", "F -2.83 2.87 -4.65", "O -1.05 3.40 -6.70", "O 0.58 5.23 -5.49", "F 2.89 -1.00 -4.81", "F -2.35 0.09 -3.36", "F 3.32 8.37 -2.82", "F -5.13 3.35 -3.70", "F -0.98 -2.21 -3.30", "O -4.33 6.75 -4.09", "F -3.30 8.85 -2.24", "F -1.63 7.45 -3.41", "Hf 2.17 4.88 -4.02", "Hf 4.88 -0.23 -4.39"]}, "run_times": ["the ground state of a slab in VASP, in PBEsol and then r²SCAN and then HSE06, with its answer to a field (147 atoms): 4,696 s on 16 vCPUs (AMD EPYC).", "a core hole of a slab in VASP, in PBEsol and then r²SCAN and then HSE06, 9 runs (147 atoms): 2,090 to 5,765 s each on 16 vCPUs (AMD EPYC, Intel Xeon)."]}